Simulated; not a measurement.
{"formula": "ThAsS", "space_group": "P4/nmm", "property": "Bader charges", "method": {"name": "r²SCAN, with Bader's analysis of the density", "program": "our DFT code", "known_error": "In our tests on over 100 crystals, our DFT code's and VASP's mean charges of an element differed by 0.01 e in the median, and by about 0.3 e at most, in perchlorates, where our DFT code's match a calculation with all the electrons."}, "notes": ["A Bader charge is not an oxidation state: in a salt it's usually smaller, and in an alloy it also counts how the atoms share the space.", "Our own script averages the atoms' charges, and gives any maximum of the density on a bond between two like atoms of a non-metal or metalloid to those atoms.", "Electrons between the atoms, as in an electride, count as an atom's unless the density has a maximum there.", "The values leave out spin–orbit coupling."], "values": {"mean_charges_e": {"Th": 2.09, "As": -0.75, "S": -1.34}, "mean_basin_volumes_Å3": {"Th": 20.7, "As": 22.3, "S": 24.7}}, "structure": {"origin_choice": 2, "cell": {"a": 4.027, "c": 8.35}, "sites": [["Th", "2c", 0.25, 0.25, 0.2787], ["As", "2a", 0.75, 0.25, 0], ["S", "2c", 0.25, 0.25, 0.6321]], "relaxed_in": "r²SCAN", "starting_structure": "a calculated one from the Materials Project"}, "ground_state": {"method": "r²SCAN", "program": "our DFT code", "energy_above_hull_meV_per_atom": 29, "magnetic_order": "none"}, "run_times": {"this_property": ["Our DFT code, r²SCAN single point with Bader charges (6 atoms, 648 k-points): 13 s on 4 vCPUs (AMD EPYC)."]}}